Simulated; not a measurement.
{"formula": "MgRhAs", "space_group": "P4/nmm", "property": "magnetic ground state among collinear orders", "method": {"name": "r²SCAN", "program": "dft", "known_error": "On metals with no moment on V to Ni or in an f shell in our tests, it told rightly whether a magnet has a net moment or is an antiferromagnet in 4 of 7, gave moments to 7 of 18 that have no magnetic order, and made weak magnets' moments several times too large."}, "notes": ["The moments are spins alone, and a site's is that within a sphere whose radius is about 0.4 of its atom's shortest bond.", "The polarisation is averaged over about 0.1 eV."], "caution": "Some of these results are doubtful; see the notes after them.", "structure": {"origin_choice": 2, "cell": {"a": 4.071, "c": 6.099}, "sites": [["Mg", "2c", 0.25, 0.25, 0.3101], ["Rh", "2a", 0.75, 0.25, 0], ["As", "2c", 0.25, 0.25, 0.7479]], "relaxed_in": "r²SCAN", "starting_structure": "a calculated one from the Alexandria database"}, "values": {"magnetic_order": "ferromagnetic", "kind_of_order_is_decided_in_this_method": false, "net_moment_μB_per_formula_unit": 0.21, "magnetisation_T": 0.049, "site_moments_μB": {"Rh": 0.18}, "spin_polarisation_at_fermi_level_percent": 9, "list_of_orders": [{"order": "parallel spins", "energy_meV_per_magnetic_atom": 0}, {"order": "no moments", "energy_meV_per_magnetic_atom": 3.5}]}, "ground_state": {"method": "r²SCAN", "program": "dft", "energy_above_hull_meV_per_atom": 108}, "notes_on_the_results": {"notes": ["By their coarse meshes of k-points, the list's energies can be several meV off.", "The magnetic order is undecided, since the lowest states are too close to rank with confidence. The values are for one of them. DFT often gives a metal weak moments that the real one lacks, so this one's may not be real.", "This is the lowest state found from nine collinear starts. The list's distances and energies, per Rh, are from rougher runs with fewer k-points, on the structure relaxed from parallel spins. With the full k-points, and relaxed only where that promised a gain, the best other state lies 3.0 meV per Rh higher."]}}